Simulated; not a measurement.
{"formula": "Cs2RbKV2O7", "space_group": "C2/m", "property": "spin–orbit splittings at the band edges", "method": {"name": "r²SCAN with spin–orbit coupling", "program": "dft", "known_error": "In our tests on 11 semiconductors with no atom heavier than tellurium, r²SCAN's split-off energies were typically 5% under the measured ones (in Carrier and Wei, arXiv:cond-mat/0403409), while its gaps are usually too narrow, and its spin splittings have had only one test against measurement (Sakano et al., arXiv:1205.3005)."}, "notes": ["The bands, and so the gap, were made self-consistent with spin–orbit coupling, with no atom moved.", "The crystal has an inversion, which with time reversal keeps every level twofold, so no band's spins are split.", "Coordinates of k are in the reciprocal axes of the conventional cell.", "The remaining notes are on the crystal's structure and ground state.", "In a chromate or an alkali metal's vanadate, the gap in r²SCAN can be too wide, as four were by 15 to 23% in our tests."], "structure": {"cell": {"a": 10.876, "b": 6.374, "c": 7.635, "beta": 102.39}, "sites": [["Cs", "4i", 0.3233, 0, 0.2951], ["Rb", "2a", 0, 0, 0], ["K", "2c", 0, 0, 0.5], ["V", "4i", 0.3744, 0, 0.7991], ["O", "2b", 0, 0.5, 0], ["O", "4i", 0.2298, 0, 0.8447], ["O", "8j", 0.1045, 0.2834, 0.3179]], "relaxed_in": "r²SCAN", "starting_structure": "a calculated one from the Open Quantum Materials Database"}, "values": {"r²SCAN_gap_without_the_coupling_eV": 3.93, "r²SCAN_gap_with_the_coupling_eV": 3.93, "valence_top_at": "near k = (0, 0.06, 0.46)", "conduction_bottom_at": "zone-boundary point k = (1, 0, 0)", "valence_spin_splitting_meV": 0, "valence_spin_splitting_coefficient_α_eV_Å": 0, "conduction_spin_splitting_meV": 0, "conduction_spin_splitting_coefficient_α_eV_Å": 0}, "ground_state": {"method": "r²SCAN", "program": "dft", "energy_above_hull_meV_per_atom": 0, "magnetic_order": "none"}, "notes_on_the_results": {"notes": ["Without the coupling, neither edge is a threefold level that lies clear of the other bands, so no split-off energy is given."]}, "run_times": {"this_property": ["r²SCAN+SOC single point with band energies (13 atoms, 36 k-points, with a search for the band edges over many further k-points): 19 s on 16 vCPUs (Intel Xeon)."]}}